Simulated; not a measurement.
{"formula": "YRh4B4", "space_group": "P4_2/nmc", "property": "electric field gradients and quadrupole couplings", "method": {"name": "r²SCAN", "program": "dft", "known_error": "In our tests on 74 crystals, 83 quadrupole couplings of various elements lay typically 10% from the measured ones, and within 25% four times in five, though small ones can be far off."}, "notes": ["The gradients are for atoms at rest. Vzz is the tensor's principal value of largest size. A coupling is the size of eQVzz/h, for the isotope's tabulated quadrupole moment Q (Stone, IAEA, INDC(NDS)-0833, 2021).", "The remaining notes are on the crystal's structure and ground state.", "A real form can lie above another if it is made at high pressure or temperature. DFT can also misrank two forms, as r²SCAN puts rutile above anatase, and hcp Co above bcc."], "caution": "Some of these results are doubtful; see the notes after them.", "values": {"sites": {"Y": {"Vzz_1e21_V_per_m2": -6.31, "asymmetry": 0.0}, "Rh": {"Vzz_1e21_V_per_m2": -2.97, "asymmetry": 0.55}, "B": {"Vzz_1e21_V_per_m2": -0.42, "asymmetry": 0.51, "Vzz_axis": "at 23° to its shortest bond (to B)", "isotope": "11B", "quadrupole_coupling_size_MHz": 0.414, "highest_NQR_line_MHz": 0.216}}}, "structure": {"origin_choice": 2, "cell": {"a": 5.309, "c": 7.416}, "sites": [["Y", "2a", 0.75, 0.25, 0.75], ["Rh", "8g", 0.25, 0.5016, 0.6047], ["B", "8g", 0.25, 0.0799, 0.9003]], "relaxed_in": "r²SCAN", "starting_structure": "a measured one from the Crystallography Open Database"}, "ground_state": {"method": "r²SCAN", "program": "dft", "energy_above_hull_meV_per_atom": 19, "magnetic_order": "none"}, "notes_on_the_results": {"notes": ["By Löwdin's projections, B's p orbital along the axis of Vzz holds 0.87 electrons, and the two across it 0.84 each on average. These counts move charge from anions to cations, so they compare only between sites with like neighbours, and to about 0.03 electron. In our tests an imbalance of under 0.2 electron followed the gradient poorly.", "At Y and Rh, a coarser mesh of k-points may change the gradient by up to a quarter, or by 0.04 × 10²¹ V/m² where it is small.", "The remaining notes are on the crystal's structure and ground state.", "Another structure of this formula, one built by analogy with a form of YIr₄B₄, in space group P4_2/n, lies 13 meV per atom below the crystal."]}, "run_times": {"this_property": ["r²SCAN single point with electric field gradients, 2 runs (18 atoms): 4 s (490 k-points) and 9 s (864 k-points) on 16 vCPUs (AMD EPYC).", "r²SCAN single point (18 atoms, 490 k-points): 9 s on 16 vCPUs (AMD EPYC).", "Together these used 5.9 vCPU-minutes."]}}